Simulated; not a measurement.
{"material": "AlN with B on 8.33% of the cation sites, as a (0001) film at +3% biaxial strain", "series": ["AlN with 4 X on cation sites, in a cell of 48 formula units, as a film at +3% strain: the element X changes", "AlN with n B on cation sites, in a cell of 48 formula units, as a film at +3% strain: the number n changes", "AlN with 4 B on cation sites, in a cell of 48 formula units, as a film: the strain changes", "Wurtzites with 4 B on cation sites, in a cell of 48 formula units, as a film at +3% strain: the host changes"], "method": "Plane-wave PAW DFT in our DFT code, with static nuclei, in a neutral periodic cell of 48 formula units, Al44B4N48. Structures were searched with the learned potential PET-MAD, which also proposed the steps, and relaxed on r²SCAN+rVV10's forces at the k-point (¼, ¼, ¼). Values in r²SCAN, PBEsol and LDA are each relaxed again in that functional, on its own lattice, and HSE06's are single points on the r²SCAN+rVV10 structures. Energies, gaps and charges are taken on four k-points that include Γ, after a search for lower electronic states, which also tries spin in the main method, and in the others if the gap is narrow. A gap is between the last filled and the first empty level there, a defect's included. The smooth cutoff is centred at 570 eV, or 510 eV in HSE06. The film is a bulk cell with no surfaces, whose plane is held at this strain from the same composition's stress-free wurtzite phase (positive is tensile). Its height is free. The cations are in one fixed quasi-random arrangement. Coordinations are Hoppe's effective ones, with their weighted bond lengths. The layered structure is the wurtzite's own cell, relaxed with each column's mean buckling held at zero, so it needn't be a minimum. Two cells' levels are lined up by the mean electrostatic potential at their N atoms. There is no vibrational, surface or interface energy.", "known_errors": ["The checks against measurements give mean differences, for r²SCAN+rVV10 unless another method is named. Our marks were set beforehand. A value's is in brackets, and changes between compositions or stresses have to be within 50% of their size, with 80% going the right way.", "The lattice constant a, against AlScN and GaScN films: 0.8% off on 13 values (mark 1%); the changes are 31% off; 9 of 9 go the right way. This met our marks.", "The ratio c/a, against AlScN, AlBN, GaScN and ZnMgO films: 0.9% off on 20 values (mark 1.5%); the changes are 33% off; 12 of 12 go the right way. This met our marks.", "The HSE06 gap, against AlScN, AlBN, AlYN and ZnMgO films: 12% off on 13 values (mark 10%); the changes are 39% off; 7 of 8 go the right way. This missed our marks.", "The dopant's share past which rock salt is lower than wurtzite, against where it first appears in films: 33% off on 4 values (mark 25%). This missed our marks. It's 49% against 35 to 40% in AlScN, 37% against 58% in ZnMgO, and 19% against 30% in AlCrN.", "Other dopants weren't checked, nor the effects of vacancies or strain.", "VASP's r²SCAN+rVV10 differs by 1% on 7 energies (of 339 meV per formula unit on average).", "In undoped crystals, on 33 energies (of 350 meV per formula unit on average), the differences from the RPA are 3% for r²SCAN+rVV10, 5% for r²SCAN, 9% for PBEsol, 6% for LDA and 4% for HSE06.", "A doped cell's stress-free phases are searched twice, the second time harder. So a lower form may remain.", "Another quasi-random arrangement of the dopants changed 36 energies between phases by 5% on average, and 27 meV per formula unit at most."], "energy_over_the_wurtzite_phase_meV_per_formula_unit": {"layered hexagonal (held flat)": {"r²SCAN+rVV10": 233.7, "r²SCAN": 238.7, "PBEsol": 210.8, "LDA": 214.3, "HSE06": 232.5, "methods_agree_on_the_sign": "yes"}}, "lowest_of_these": {"r²SCAN+rVV10": "wurtzite", "r²SCAN": "wurtzite", "PBEsol": "wurtzite", "LDA": "wurtzite", "HSE06": "wurtzite"}, "changes": {"from": "AlN with B on 8.33% of the cation sites, as a (0001) film at 0% biaxial strain", "the layered hexagonal (held flat) phase's energy over the wurtzite phase's, in meV per formula unit": {"r²SCAN+rVV10": -166.2, "r²SCAN": -161.4, "PBEsol": -162.8, "LDA": -171.3, "HSE06": -163.1, "methods_agree_on_the_sign": "yes"}, "the wurtzite phase's gap, in eV": {"r²SCAN+rVV10": -0.59, "r²SCAN": -0.58, "PBEsol": -0.56, "LDA": -0.57, "HSE06": -0.59, "methods_agree_on_the_sign": "yes"}, "the wurtzite phase's last filled and first empty levels, in eV": {"HSE06": [0.31, -0.28]}}, "phases": {"wurtzite": {"search": "PET-MAD relaxed 17 starts, of which 17 kept this phase, and r²SCAN+rVV10 refined 1.", "r²SCAN+rVV10": {"a_A": 3.153, "c_A": 4.816, "c_over_a": 1.527, "mean_u": 0.3895, "least_and_most_buckling_of_a_column_A": [0.48, 0.68], "volume_per_cation_site_A3": 20.73, "by_element": {"Al": {"coordination": 4.0, "bond_A": 1.911, "bader_charge_e": 2.5}, "B": {"coordination": 3.9, "bond_A": 1.679, "bader_charge_e": 2.16}, "N": {"coordination": 3.8, "bond_A": 1.877, "bader_charge_e": -2.47}}, "mean_stress_in_the_plane_GPa": 13.2}, "r²SCAN": {"a_A": 3.157, "c_A": 4.823}, "PBEsol": {"a_A": 3.162, "c_A": 4.815}, "LDA": {"a_A": 3.137, "c_A": 4.777}, "gap_eV": {"r²SCAN+rVV10": 4.35, "r²SCAN": 4.37, "PBEsol": 3.6, "LDA": 3.88, "HSE06": 5.1}}, "layered hexagonal (held flat)": {"r²SCAN+rVV10": {"a_A": 3.153, "c_A": 4.372, "c_over_a": 1.387, "mean_u": 0.5, "least_and_most_buckling_of_a_column_A": [0.0, 0.0], "volume_per_cation_site_A3": 18.82, "by_element": {"Al": {"coordination": 4.0, "bond_A": 1.887, "bader_charge_e": 2.52}, "B": {"coordination": 3.0, "bond_A": 1.53, "bader_charge_e": 2.28}, "N": {"coordination": 3.4, "bond_A": 1.808, "bader_charge_e": -2.5}}, "mean_stress_in_the_plane_GPa": -7.9}, "r²SCAN": {"a_A": 3.157, "c_A": 4.386}, "PBEsol": {"a_A": 3.162, "c_A": 4.374}, "LDA": {"a_A": 3.137, "c_A": 4.326}, "gap_eV": {"r²SCAN+rVV10": 3.83, "r²SCAN": 3.85, "PBEsol": 3.15, "LDA": 3.35, "HSE06": 4.55}, "last_filled_and_first_empty_levels'_shifts_from_the_wurtzite_phase_eV": {"HSE06": [0.96, 0.41]}}}, "r²SCAN+rVV10_structure_of_the_wurtzite_phase": {"cell_A": [[9.459, 0.0, 0.0], [0.0, 10.923, 0.0], [0.0, 0.0, 9.631]], "fractional_positions": {"Al": "0.0009 0.9978 0.0001; 0.1684 0.2501 0.9997; 0.9995 0.1671 0.2492; 0.1735 0.4177 0.2552; 0.0044 0.0011 0.4995; 0.1721 0.2470 0.4999; 0.9998 0.1660 0.7509; 0.1721 0.4154 0.7422; 0.0016 0.4993 0.9997; 0.1694 0.7503 0.9990; 0.9974 0.6661 0.2494; 0.1730 0.9177 0.2556; 0.0057 0.5022 0.5004; 0.1734 0.7465 0.5003; 0.9988 0.6669 0.7506; 0.1694 0.9163 0.7426; 0.3341 0.9994 0.9979; 0.4986 0.2535 0.9930; 0.3365 0.1628 0.2536; 0.4956 0.4235 0.2526; 0.4944 0.2546 0.5044; 0.3351 0.1699 0.7445; 0.3341 0.4996 0.9917; 0.5025 0.7482 0.0040; 0.3377 0.6591 0.2545; 0.4986 0.9156 0.2548; 0.4958 0.7476 0.4936; 0.3388 0.6614 0.7430; 0.4990 0.9160 0.7433; 0.6645 0.0001 0.9995; 0.8326 0.2515 0.0008; 0.6644 0.1703 0.2496; 0.8308 0.4234 0.2510; 0.6601 0.0040 0.5000; 0.8332 0.2525 0.4999; 0.6653 0.1725 0.7502; 0.8279 0.4172 0.7492; 0.6629 0.5039 0.9989; 0.8275 0.7473 0.0046; 0.8281 0.9137 0.2509; 0.6557 0.5009 0.4983; 0.8310 0.7493 0.4940; 0.6615 0.6630 0.7487; 0.8308 0.9152 0.7486", "B": "0.3355 0.9992 0.5090; 0.5015 0.4167 0.7511; 0.3422 0.4938 0.5112; 0.6642 0.6667 0.2591", "N": "0.0003 0.9960 0.1985; 0.1697 0.2495 0.1985; 0.0008 0.1690 0.4450; 0.1878 0.4222 0.4550; 0.9991 0.9986 0.6951; 0.1660 0.2482 0.6943; 0.9998 0.1663 0.9481; 0.1675 0.4163 0.9395; 0.0035 0.4986 0.1979; 0.1707 0.7499 0.1984; 0.0022 0.6696 0.4445; 0.1873 0.9231 0.4538; 0.9995 0.5001 0.6958; 0.1688 0.7465 0.6953; 0.9987 0.6680 0.9489; 0.1685 0.9168 0.9403; 0.3359 0.9986 0.1913; 0.4992 0.2563 0.1928; 0.3362 0.1486 0.4529; 0.4785 0.4238 0.4475; 0.3356 0.0022 0.6758; 0.5003 0.2698 0.7008; 0.3339 0.1654 0.9408; 0.4991 0.4190 0.9209; 0.3336 0.4992 0.1856; 0.5158 0.7417 0.2055; 0.3346 0.6449 0.4530; 0.4805 0.9238 0.4520; 0.3515 0.4902 0.6819; 0.5015 0.7494 0.6885; 0.3357 0.6664 0.9412; 0.4990 0.9147 0.9419; 0.6637 0.0015 0.1975; 0.8319 0.2539 0.1969; 0.6627 0.1723 0.4467; 0.8314 0.4208 0.4476; 0.6647 0.0040 0.6955; 0.8341 0.2508 0.6960; 0.6660 0.1677 0.9460; 0.8308 0.4189 0.9469; 0.6626 0.5178 0.2007; 0.8139 0.7403 0.2031; 0.6641 0.6671 0.4261; 0.8311 0.9187 0.4465; 0.6474 0.4916 0.6965; 0.8291 0.7463 0.6911; 0.6649 0.6670 0.9413; 0.8320 0.9147 0.9471"}}, "run_times": ["one phase's search with PET-MAD, and its r²SCAN+rVV10 relaxations in our DFT code (96 atoms): 126 s on 4 vCPUs (AMD EPYC).", "one phase's search with PET-MAD, and its r²SCAN+rVV10 relaxations in our DFT code (96 atoms): 102 s on 8 vCPUs (AMD EPYC).", "one phase's r²SCAN+rVV10 relaxations in our DFT code as a clamped film, with starts and steps from PET-MAD (96 atoms): 183 s on 4 vCPUs (AMD EPYC).", "one route's r²SCAN+rVV10 relaxations and elastic bands in our DFT code, with starts and steps from PET-MAD (96 atoms): 532 s on 8 vCPUs (AMD EPYC).", "r²SCAN+rVV10 single points in our DFT code, with a search for lower electronic states and Bader charges (96 atoms): 147 s on 16 vCPUs (AMD EPYC).", "the phases, bands and saddle relaxed again in r²SCAN, in our DFT code, with steps from PET-MAD (96 atoms): 472 s on 8 vCPUs (AMD EPYC).", "r²SCAN single points in our DFT code, with a search for lower electronic states (96 atoms): 39 s on 16 vCPUs (AMD EPYC).", "the phases, bands and saddle relaxed again in PBEsol, in our DFT code, with steps from PET-MAD (96 atoms): 256 s on 8 vCPUs (AMD EPYC).", "PBEsol single points in our DFT code, with a search for lower electronic states (96 atoms): 16 s on 16 vCPUs (AMD EPYC).", "the phases, bands and saddle relaxed again in LDA, in our DFT code, with steps from PET-MAD (96 atoms): 297 s on 8 vCPUs (AMD EPYC).", "LDA single points in our DFT code, with a search for lower electronic states (96 atoms): 22 s on 16 vCPUs (AMD EPYC).", "HSE06 single points in our DFT code, with a search for lower electronic states (96 atoms): 28 s on one H200."]}